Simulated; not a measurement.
{"formula": "RbLiMnCl4", "space_group": "P2_1/m", "property": "refractive index and optical absorption", "method": {"name": "r²SCAN+U+rVV10 by independent particles, moved to HSE06's gap, without excitons, local fields, phonons or spin–orbit coupling", "program": "dft", "known_error": "We have no test on magnets, and in our tests on 54 other crystals with direct gaps over 1.2 eV, it missed the refractive index measured below the gap by 3% on average."}, "notes": ["In a magnet one shift for all transitions is crude, and those within an ion's own shell, which colour many such crystals, are missing.", "The onsets share the error of HSE06's gap. We have no test on such salts of divalent manganese, and in our tests on ten ionic halides without moments, to which it gave 4 to 6 eV, HSE06 was 1.1 to 2.6 eV narrower than the measured band gap.", "Coordinates of k are in the reciprocal axes of the conventional cell.", "The remaining notes are on the crystal's structure and ground state.", "In our tests on five chlorides and bromides, the gap in r²SCAN with a U was up to 1.5 eV too narrow.", "r²SCAN+U+rVV10 can choose the wrong magnetic order, or give one to a crystal that really has none."], "caution": "The crystal's structure or ground state is in some doubt; see the notes after the results.", "values": {"refractive_index_at_long_wavelengths": 1.69, "electronic_permittivity": 2.87, "refractive_index_at_589_nm": 1.72, "refractive_index_at_589_nm_by_polarisation": {"along b": 1.7, "at 35° from a": 1.71, "at 44° from c": 1.73}, "birefringence_at_long_wavelengths": 0.03, "birefringence_at_589_nm": 0.031, "abbe_number": 45, "onset_of_direct_absorption_at_1_per_μm_eV": 5.81, "onset_above_band_gap_eV": 0.15, "onset_of_direct_absorption_at_10_per_μm_eV": 6.21, "direct_absorption_at_589_nm_per_μm": 0, "efficiency_of_an_ideal_solar_cell_0.5_μm_thick_by_direct_absorption_percent": 0.0}, "structure": {"cell": {"a": 6.242, "b": 6.744, "c": 8.171, "beta": 98.8}, "sites": [["Rb", "2e", 0.2093, 0.25, 0.0623], ["Li", "2e", 0.3569, 0.25, 0.6728], ["Mn", "2e", 0.8336, 0.25, 0.5575], ["Cl", "2e", 0.4627, 0.25, 0.4225], ["Cl", "2e", 0.6767, 0.25, 0.8508], ["Cl", "4f", 0.0981, -0.0009, 0.6975]], "relaxed_in": "r²SCAN+U+rVV10 (U = 1.7 eV on Mn)", "starting_structure": "a calculated one from the Alexandria database"}, "ground_state": {"method": "r²SCAN+U+rVV10", "program": "dft", "energy_above_hull_meV_per_atom": 82, "magnetic_order": "antiferromagnetic"}, "notes_on_the_results": {"notes": ["Every transition is moved up by 0.89 eV, which makes the least direct gap 5.70 eV, as in HSE06. The band gap in HSE06 is 5.65 eV, and without phonons nothing is absorbed between the two.", "The transition across r²SCAN+U+rVV10's least direct gap, at the zone-boundary point k = (0.5, 0, −0.5), is weak: its Kane energy 2|p|²/m is 0.04 eV, as a mean over polarisations. The first transition at that point whose mean Kane energy is 1 eV or more lies 2.36 eV higher.", "Some polarisation reaches 1 per μm at 5.70 eV, and at 5.90 eV all of them do, a spread of 0.19 eV. The first polarisation lies along b and the last perpendicular to the ab plane, 90° apart. In between, the strongest absorption falls back to 1.4 per μm, at 5.78 eV.", "Up to 13 eV, the mean ε₂, smoothed by 0.1 eV, has peaks of 2.0 at 7.1 eV and 4.1 at 10.4 eV.", "The remaining notes are on the crystal's structure and ground state.", "The crystal's relaxation moved far from the starting structure."]}, "run_times": {"this_property": ["HSE06 single point with band energies (14 atoms, 18 k-points, bands at 7 k-points, spin-polarised): 45 s on 16 vCPUs (Intel Xeon).", "r²SCAN+U+rVV10 single point with independent-particle optics (14 atoms, 120 k-points, 60-point k-mesh for the optics, 128 bands, k·p interpolation between the k-points, spin-polarised): 75 s on 16 vCPUs (Intel Xeon).", "r²SCAN+U+rVV10 single point with independent-particle optics (14 atoms, 120 k-points, 1 k-point for the optics, 46 empty bands, spin-polarised): 87 s on 16 vCPUs (Intel Xeon).", "Together these used 55 vCPU-minutes."]}}